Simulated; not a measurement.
{"material": "amorphous Zr₈₁Al₁₉ oxide", "family": "amorphous high-κ oxides", "design": {"base": "Zr", "second": "Al", "second_percent": 19, "third": null, "third_percent": 0, "fourth": null, "fourth_percent": 0, "nitrogen": 0}, "nominal_atomic_percent": {"Al": 6.54, "O": 65.58, "Zr": 27.88}, "method": "One cell of this glass, which learned potentials quenched from the melt and DFT then relaxed. One cell's values scatter about the glass's. Springs kept the hot anions from pairing. So fast a quench leaves more disorder than a real glass has, and the composition may really crystallise or unmix. VASP then calculated the cells in r²SCAN+rVV10 at one k-point, without spin. A cell counts as relaxed if no force is over 0.15 eV/Å. A learned potential proposes how the ions follow a strain or a field, and directions in which it slides are pinned. That can leave one cell's modulus a fifth too high. The moduli are Voigt's averages, an upper bound. Neighbours are counted within 1.32 times the cation's usual distance to its three nearest anions, and their means are over the cations. The mean bond length averages each kind of bond's median. The formation energy is from the elements' crystals and molecules, whose runs had their own cutoff and k-meshes, with no correction. The electrons' responses are plain r²SCAN's. The spectrum is of independent electrons on a finer mesh, with the empty bands raised by HSE06's shift. Tauc's line is fitted where α is 30,000 to 200,000 per cm, and no gap is given where it ends well below the cells' lowest transitions. The index is at 633 nm, from ε∞ in a finite field, with that spectrum's dispersion.", "check_against_measurements": {"summary": "Against measurements on dense films and bulk glasses of oxides and oxynitrides, this method's mean error, and its root-mean-square error in a change, were: density 1% low and 5% (45 cases); Young's modulus 18% low and 21% (29 cases); index 1% high and 3% (34 cases); dielectric constant κ 3% low and 37% (76 cases); Tauc gap 13% low and 23% (31 cases, and 1 with no value). Over amorphous materials of all sorts, they were 1% high and 2% for 50 bond lengths, and 1% high and 13% for 53 coordination numbers. No formation energy or thermal conductivity was compared.", "properties": {"density": {"bar": "met", "least_change_taken_as_resolved": "12%"}, "Young's modulus": {"bar": "missed, with an error in a change of 21% (23% among films), against a bar of 11% and 64% for predicting no change", "least_change_taken_as_resolved": "26%"}, "refractive index": {"bar": "missed, with an error in a change of 4.1% among films, against a bar of 3.5% and 19% for predicting no change", "least_change_taken_as_resolved": "7%"}, "dielectric constant κ": {"bar": "missed, with an error in a change of 37% (45% among films), against a bar of 15% and 90% for predicting no change", "least_change_taken_as_resolved": "57%"}, "Tauc gap": {"bar": "missed, with an error in a change of 23%, against a bar of 9% and 39% for predicting no change", "least_change_taken_as_resolved": "26%"}, "mean bond length": {"bar": "missed, with an error in a change of 2.7% among films, against a bar of 2% and 22% for predicting no change", "least_change_taken_as_resolved": "4%"}, "mean coordination number": {"bar": "missed, with an error in a change of 13% (15% among films), against a bar of 10% and 69% for predicting no change", "least_change_taken_as_resolved": "17%"}}}, "known_limit": "In the comparison with measurements, five of nine films with much La or Zr had a calculated κ of 1.6 to 1.8 times the measured one, though two of LaLuO₃ had a third too little. So a rise in κ that comes from adding either may not be real.", "atoms_in_the_cell": {"Al": 6, "O": 63, "Zr": 27}, "density_g_per_cm3": 5.147, "youngs_modulus_gpa": 142.203, "mean_coordination": 6.273, "mean_bond_length_angstrom": 2.1, "formation_energy_ev_per_atom": -3.581, "bulk_modulus_gpa": 123.12, "shear_modulus_gpa": 54.38, "failures": [], "structure_from_the_learned_potential": {"cubic_cell_side_angstrom": 10.545, "positions_angstrom": {"Al": [[5.72, 0.339, 2.137], [7.266, 3.704, 9.986], [10.079, 3.603, 5.913], [7.606, 0.891, 7.99], [3.159, 0.075, 0.659], [8.515, 1.578, 1.615]], "O": [[2.053, 7.073, 3.723], [10.036, 1.469, 2.508], [4.376, 5.846, 1.923], [8.132, 3.184, 1.003], [7.347, 0.899, 2.724], [1.319, 9.428, 3.588], [4.53, 1.836, 7.682], [6.452, 5.7, 5.546], [1.959, 7.368, 7.93], [9.061, 7.158, 0.732], [7.622, 5.377, 0.008], [6.05, 7.715, 0.5], [0.42, 2.327, 5.25], [9.893, 6.434, 3.199], [7.652, 8.364, 9.341], [0.472, 7.827, 5.834], [4.958, 0.75, 3.758], [2.835, 5.339, 9.744], [9.201, 0.237, 8.133], [5.094, 7.207, 3.916], [3.133, 4.365, 4.546], [6.105, 10.36, 0.306], [10.522, 4.185, 2.09], [3.74, 7.143, 6.041], [0.58, 8.871, 0.399], [7.395, 5.35, 3.125], [8.879, 6.367, 6.926], [10.335, 4.006, 7.566], [1.384, 6.53, 1.343], [1.528, 0.619, 0.643], [8.755, 0.172, 0.452], [0.203, 5.135, 5.187], [6.362, 9.158, 2.543], [7.107, 1.789, 6.543], [5.446, 3.478, 10.216], [2.033, 2.402, 7.757], [3.279, 1.657, 5.517], [2.023, 1.5, 3.037], [2.498, 3.855, 2.233], [1.149, 10.165, 8.48], [5.088, 3.542, 2.494], [2.514, 2.944, 10.468], [3.718, 7.752, 9.669], [2.184, 4.961, 7.29], [8.417, 3.977, 5.45], [7.24, 2.026, 9.273], [4.805, 4.617, 7.445], [1.397, 10.258, 6.023], [3.933, 9.774, 6.363], [9.114, 9.055, 2.58], [5.288, 3.202, 5.174], [0.011, 2.384, 10.114], [10.152, 7.925, 8.459], [7.746, 7.831, 4.811], [3.488, 9.235, 1.633], [6.403, 9.744, 5.486], [9.414, 10.29, 5.24], [3.727, 10.523, 9.471], [5.644, 7.421, 7.807], [6.148, 10.451, 8.213], [4.362, 1.288, 1.242], [7.541, 4.528, 8.355], [0.143, 5.707, 9.346]], "Zr": [[3.399, 3.512, 6.485], [0.481, 0.717, 4.185], [3.766, 6.375, 8.026], [10.494, 0.309, 9.974], [5.305, 0.874, 5.848], [4.758, 7.818, 2.0], [10.32, 9.443, 7.057], [5.761, 7.779, 5.773], [1.433, 7.303, 9.97], [5.372, 5.091, 3.745], [1.249, 3.802, 9.013], [7.885, 9.743, 4.045], [1.373, 5.255, 3.358], [6.731, 3.905, 6.661], [0.413, 6.179, 7.155], [8.509, 6.557, 9.064], [3.891, 4.273, 0.694], [3.742, 2.406, 3.533], [8.783, 5.233, 1.66], [5.478, 8.808, 9.354], [7.838, 8.845, 0.867], [2.303, 8.451, 5.239], [0.418, 8.08, 2.33], [2.733, 0.505, 7.507], [5.288, 1.443, 9.663], [8.606, 6.013, 4.858], [1.093, 2.508, 1.465]]}}, "structure_relaxed_by_dft": {"cubic_cell_side_angstrom": 10.543, "positions_angstrom": {"Al": [[5.717, 0.337, 2.134], [7.266, 3.71, 9.987], [10.064, 3.597, 5.91], [7.61, 0.891, 7.99], [3.152, 0.073, 0.662], [8.521, 1.579, 1.613]], "O": [[2.069, 7.069, 3.711], [10.04, 1.474, 2.507], [4.389, 5.839, 1.927], [8.146, 3.187, 0.996], [7.348, 0.897, 2.709], [1.31, 9.421, 3.583], [4.531, 1.84, 7.682], [6.456, 5.708, 5.558], [1.948, 7.356, 7.934], [9.061, 7.16, 0.734], [7.612, 5.384, 0.015], [6.037, 7.727, 0.507], [0.409, 2.322, 5.256], [9.894, 6.436, 3.197], [7.644, 8.372, 9.351], [0.484, 7.816, 5.83], [4.981, 0.755, 3.767], [2.829, 5.343, 9.744], [9.201, 0.227, 8.132], [5.089, 7.212, 3.926], [3.083, 4.345, 4.556], [6.107, 10.367, 0.309], [10.527, 4.181, 2.103], [3.741, 7.139, 6.051], [0.577, 8.877, 0.392], [7.395, 5.358, 3.121], [8.872, 6.378, 6.922], [10.33, 3.999, 7.56], [1.377, 6.525, 1.339], [1.529, 0.624, 0.643], [8.763, 0.182, 0.451], [0.19, 5.136, 5.194], [6.346, 9.157, 2.55], [7.105, 1.791, 6.543], [5.451, 3.478, 10.221], [2.034, 2.397, 7.752], [3.286, 1.644, 5.519], [2.028, 1.499, 3.04], [2.504, 3.856, 2.222], [1.154, 10.151, 8.466], [5.094, 3.538, 2.501], [2.53, 2.934, 10.457], [3.701, 7.762, 9.675], [2.181, 4.957, 7.287], [8.405, 3.984, 5.449], [7.235, 2.036, 9.262], [4.806, 4.614, 7.449], [1.411, 10.252, 6.009], [3.949, 9.764, 6.364], [9.109, 9.059, 2.575], [5.277, 3.231, 5.169], [0.015, 2.384, 10.11], [10.141, 7.925, 8.454], [7.738, 7.828, 4.79], [3.477, 9.242, 1.65], [6.418, 9.738, 5.508], [9.418, 10.272, 5.234], [3.726, 10.525, 9.473], [5.639, 7.422, 7.816], [6.146, 10.457, 8.211], [4.356, 1.286, 1.253], [7.555, 4.541, 8.358], [0.136, 5.7, 9.338]], "Zr": [[3.393, 3.511, 6.48], [0.492, 0.717, 4.179], [3.757, 6.372, 8.022], [10.5, 0.302, 9.961], [5.312, 0.865, 5.858], [4.739, 7.813, 2.009], [10.322, 9.436, 7.037], [5.762, 7.777, 5.783], [1.441, 7.304, 9.968], [5.404, 5.092, 3.74], [1.24, 3.793, 9.008], [7.874, 9.74, 4.042], [1.377, 5.248, 3.364], [6.723, 3.909, 6.674], [0.408, 6.166, 7.158], [8.508, 6.56, 9.065], [3.888, 4.279, 0.688], [3.753, 2.404, 3.537], [8.791, 5.229, 1.658], [5.47, 8.812, 9.36], [7.834, 8.854, 0.864], [2.313, 8.443, 5.216], [0.41, 8.078, 2.32], [2.736, 0.501, 7.494], [5.279, 1.456, 9.656], [8.612, 6.021, 4.863], [1.102, 2.51, 1.462]]}}, "run_times": ["melt and quench on the learned potential PET-MAD-S 1.6 (with VASP's single points, to correct its pressure), 6 runs (96 to 104 atoms): 5,960 to 15,586 s each on 4 vCPUs (AMD EPYC).", "r²SCAN+rVV10 relaxation in VASP, 6 runs (96 to 104 atoms): 327 to 716 s each on 16 vCPUs (AMD EPYC).", "r²SCAN response to a field in VASP, 4 runs (96 to 104 atoms): 927 to 2,766 s each on 16 vCPUs (AMD EPYC, Intel Xeon).", "r²SCAN+rVV10 force constants in VASP, 4 runs (96 to 104 atoms): 488 to 833 s each on 16 vCPUs (AMD EPYC, Intel Xeon).", "r²SCAN+rVV10 elastic constants in VASP, 6 runs (96 to 104 atoms): 596 to 1,168 s each on 16 vCPUs (AMD EPYC, Intel Xeon).", "HSE06 levels in VASP, 4 runs (96 to 104 atoms): 236 to 284 s each on 16 vCPUs (AMD EPYC).", "r²SCAN optical spectrum in VASP, 4 runs (96 to 104 atoms): 578 to 1,097 s each on 16 vCPUs (AMD EPYC, Intel Xeon)."]}